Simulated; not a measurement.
{"material": "In₀.₁₂₅Ga₀.₈₇₅N/Al₀.₂₅Ga₀.₇₅N on GaN(0001)", "family": "junctions of wurtzite nitrides and oxides", "design": {"substrate": "GaN", "face": "0001", "first": "In0.125Ga0.875N", "second": "Al0.25Ga0.75N"}, "junction": "In₀.₁₂₅Ga₀.₈₇₅N/Al₀.₂₅Ga₀.₇₅N on GaN(0001)", "substrate": "GaN", "face": "0001", "method": "VASP. Each layer is strained to the substrate's lattice and relaxed in r²SCAN+rVV10. Its band edges are HSE06's, plus the shift that spin–orbit coupling gives the valence edge in r²SCAN. A superlattice of the two, relaxed in r²SCAN, lines them up. An alloy's conduction edge is the centre of its lowest unfolded valley.", "check_against_measurements": {"summary": "Against ten measured wurtzite junctions, all with GaN or ZnO as one side, changes in the barrier for holes were worse than predicting none. That comes from ScAlN on GaN, which missed a second-hand value (Jin et al., 2020, as quoted by Lonergan et al., 2026) by 0.79 eV. Our DFT code gives the same barrier within 0.01, and the cause is unchecked. Scandium was left out of these rules after that was seen. The other nine missed by 0.07 on average, where their measured barriers average only 0.11 and none is over 0.25, so they miss the bar too. Of four barriers for electrons, two came out at about half the measured value, and one at over twice it. Larger barriers are unchecked, and the gaps weren't scored.", "properties": {"barrier for electrons": {"bar": "missed, with only four measured junctions against the six needed, which were 0.18 eV off on barriers that average 0.33", "least_change_taken_as_resolved": "0.35 eV"}, "barrier for holes": {"bar": "missed, with an error in a change of 0.25 eV, or 0.09 without one junction with scandium, where predicting no change has 0.17 and the bar is half of that", "least_change_taken_as_resolved": "0.35 eV"}}, "failed": {"barrier for holes, counting one junction with scandium, which was then left out of the family": "an error in a change of 0.25 eV, against a bar of 0.09 and 0.17 for predicting no change"}}, "limits": "The atoms are at rest and the interfaces abrupt. Each layer is taken as coherent and uniform, whether or not it could be grown so. This method's gaps are mostly too small, by up to about 0.3 eV in cubic III–V compounds, 0.5 in cubic II–VI ones and 0.9 in ZnO, so it can close a narrow gap that is really open. On this polar face the layers' polarisation gives them fields. The barriers are the steps at the interfaces, without those. An alloy's small cell can split its top valence bands without any strain, which lifts its valence edge. The small cell also mixes the valleys, so the conduction edge can lie 0.3 eV above the cell's lowest level, and is then uncertain by about 0.1. The line-up is the mean over two cuts of the alloy's cell, of which the first is shown.", "definition": "A barrier is the step in energy that a carrier meets in passing from the first layer into the second, as the mean of the superlattice's two interfaces. For electrons it is the second layer's conduction edge less the first's, and for holes the first layer's valence edge less the second's.", "barriers_eV": {"HSE06": {"electrons": 0.628, "holes": 0.326}, "HSE06 with spin–orbit coupling": {"electrons": 0.628, "holes": 0.308}}, "alignment_as_calculated": "of type I, with both carriers in the first layer, though its smaller barrier is near enough to zero for the method's error to change the type", "fields_along_0001_in_the_superlattices_layers_MV_per_cm": [-1.9, 2.4], "first_layer": {"material": "In0.125Ga0.875N", "cell": "one special quasirandom structure of 32 atoms", "unstrained_a_by_Vegards_law_A": 3.227, "mean_strain_in_plane_percent": -1.39, "strain_along_growth_axis_percent": 0.8, "mean_tensile_stress_in_plane_GPa": -6.1, "mean_bond_lengths_A": {"Ga–N": 1.944, "In–N": 2.089}, "band_gap_eV": {"HSE06": 2.729, "HSE06 with spin–orbit coupling": 2.746}, "HSE06_valleys_above_conduction_edge_eV": {"Γ": [0.0], "U": [2.35, 2.32, 2.35], "K": [3.23], "M": [3.54, 3.53, 3.54]}, "r2SCAN_splitting_of_top_two_valence_bands_by_strain_and_the_cells_low_symmetry_eV": 0.017, "structure_before_relaxing": {"cell_A": [[6.364, 0.0, 0.0], [-3.182, 5.511, 0.0], [0.0, 0.0, 10.585]], "symbols": ["In", "N", "Ga", "N", "Ga", "N", "Ga", "N", "Ga", "N", "In", "N", "Ga", "N", "Ga", "N", "Ga", "N", "Ga", "N", "Ga", "N", "Ga", "N", "Ga", "N", "Ga", "N", "Ga", "N", "Ga", "N"], "positions_A": [[0.0, 1.837, 1.323], [0.0, 1.837, 3.308], [1.591, 0.919, 3.969], [1.591, 0.919, 0.662], [0.0, 1.837, 6.616], [0.0, 1.837, 8.6], [1.591, 0.919, 9.262], [1.591, 0.919, 5.954], [-1.591, 4.593, 1.323], [-1.591, 4.593, 3.308], [0.0, 3.674, 3.969], [0.0, 3.674, 0.662], [-1.591, 4.593, 6.616], [-1.591, 4.593, 8.6], [0.0, 3.674, 9.262], [0.0, 3.674, 5.954], [3.182, 1.837, 1.323], [3.182, 1.837, 3.308], [4.773, 0.919, 3.969], [4.773, 0.919, 0.662], [3.182, 1.837, 6.616], [3.182, 1.837, 8.6], [4.773, 0.919, 9.262], [4.773, 0.919, 5.954], [1.591, 4.593, 1.323], [1.591, 4.593, 3.308], [3.182, 3.674, 3.969], [3.182, 3.674, 0.662], [1.591, 4.593, 6.616], [1.591, 4.593, 8.6], [3.182, 3.674, 9.262], [3.182, 3.674, 5.954]]}, "structure_after_relaxing": {"cell_A": [[6.364, 0.0, 0.0], [-3.182, 5.511, 0.0], [0.0, 0.0, 10.58]], "symbols": ["In", "N", "Ga", "N", "Ga", "N", "Ga", "N", "Ga", "N", "In", "N", "Ga", "N", "Ga", "N", "Ga", "N", "Ga", "N", "Ga", "N", "Ga", "N", "Ga", "N", "Ga", "N", "Ga", "N", "Ga", "N"], "positions_A": [[-0.0, 1.828, 1.326], [-0.0, 1.738, 3.425], [1.599, 0.904, 4.005], [1.693, 0.876, 0.579], [0.0, 1.809, 6.657], [0.0, 1.827, 8.619], [1.611, 0.916, 9.232], [1.597, 0.903, 5.971], [-1.595, 4.608, 1.275], [-1.681, 4.654, 3.225], [0.0, 3.714, 4.041], [0.0, 3.783, 0.592], [-1.615, 4.591, 6.662], [-1.61, 4.591, 8.602], [-0.0, 3.689, 9.224], [-0.0, 3.672, 6.148], [3.182, 1.829, 1.317], [3.182, 1.833, 3.306], [4.765, 0.904, 4.005], [4.671, 0.876, 0.579], [3.182, 1.84, 6.606], [3.182, 1.848, 8.557], [4.753, 0.916, 9.232], [4.767, 0.903, 5.971], [1.595, 4.608, 1.275], [1.681, 4.654, 3.225], [3.182, 3.686, 3.942], [3.182, 3.664, 0.644], [1.615, 4.591, 6.662], [1.61, 4.591, 8.602], [3.182, 3.664, 9.265], [3.182, 3.675, 5.924]]}}, "second_layer": {"material": "Al0.25Ga0.75N", "cell": "one special quasirandom structure of 32 atoms", "unstrained_a_by_Vegards_law_A": 3.162, "mean_strain_in_plane_percent": 0.63, "strain_along_growth_axis_percent": -0.18, "mean_tensile_stress_in_plane_GPa": 3.1, "mean_bond_lengths_A": {"Al–N": 1.901, "Ga–N": 1.952}, "band_gap_eV": {"HSE06": 3.684, "HSE06 with spin–orbit coupling": 3.683}, "HSE06_valleys_above_conduction_edge_eV": {"Γ": [0.0], "U": [1.89, 1.89, 1.88], "K": [2.65], "M": [2.69, 2.66, 2.66]}, "r2SCAN_splitting_of_top_two_valence_bands_by_strain_and_the_cells_low_symmetry_eV": 0.035, "structure_before_relaxing": {"cell_A": [[6.364, 0.0, 0.0], [-3.182, 5.511, 0.0], [0.0, 0.0, 10.217]], "symbols": ["Al", "N", "Ga", "N", "Ga", "N", "Ga", "N", "Ga", "N", "Al", "N", "Ga", "N", "Ga", "N", "Ga", "N", "Ga", "N", "Al", "N", "Ga", "N", "Ga", "N", "Ga", "N", "Al", "N", "Ga", "N"], "positions_A": [[0.0, 1.837, 1.277], [0.0, 1.837, 3.193], [1.591, 0.919, 3.831], [1.591, 0.919, 0.639], [0.0, 1.837, 6.386], [0.0, 1.837, 8.302], [1.591, 0.919, 8.94], [1.591, 0.919, 5.747], [-1.591, 4.593, 1.277], [-1.591, 4.593, 3.193], [0.0, 3.674, 3.831], [0.0, 3.674, 0.639], [-1.591, 4.593, 6.386], [-1.591, 4.593, 8.302], [0.0, 3.674, 8.94], [0.0, 3.674, 5.747], [3.182, 1.837, 1.277], [3.182, 1.837, 3.193], [4.773, 0.919, 3.831], [4.773, 0.919, 0.639], [3.182, 1.837, 6.386], [3.182, 1.837, 8.302], [4.773, 0.919, 8.94], [4.773, 0.919, 5.747], [1.591, 4.593, 1.277], [1.591, 4.593, 3.193], [3.182, 3.674, 3.831], [3.182, 3.674, 0.639], [1.591, 4.593, 6.386], [1.591, 4.593, 8.302], [3.182, 3.674, 8.94], [3.182, 3.674, 5.747]]}, "structure_after_relaxing": {"cell_A": [[6.364, 0.0, 0.0], [-3.182, 5.511, 0.0], [0.0, 0.0, 10.238]], "symbols": ["Al", "N", "Ga", "N", "Ga", "N", "Ga", "N", "Ga", "N", "Al", "N", "Ga", "N", "Ga", "N", "Ga", "N", "Ga", "N", "Al", "N", "Ga", "N", "Ga", "N", "Ga", "N", "Al", "N", "Ga", "N"], "positions_A": [[-0.002, 1.839, 1.278], [-0.004, 1.877, 3.183], [1.586, 0.923, 3.83], [1.555, 0.938, 0.673], [0.0, 1.843, 6.38], [-0.0, 1.839, 8.323], [1.593, 0.923, 8.95], [1.625, 0.94, 5.781], [-1.59, 4.59, 1.278], [-1.56, 4.571, 3.239], [0.001, 3.669, 3.828], [0.002, 3.634, 0.667], [-1.582, 4.59, 6.378], [-1.586, 4.593, 8.329], [0.007, 3.675, 8.951], [0.037, 3.692, 5.725], [3.183, 1.837, 1.269], [3.184, 1.839, 3.212], [4.776, 0.92, 3.839], [4.809, 0.936, 0.664], [3.184, 1.836, 6.385], [3.182, 1.833, 8.281], [4.771, 0.915, 8.94], [4.74, 0.9, 5.8], [1.589, 4.593, 1.28], [1.558, 4.574, 3.233], [3.179, 3.674, 3.85], [3.179, 3.676, 0.641], [1.586, 4.591, 6.372], [1.585, 4.593, 8.271], [3.175, 3.673, 8.927], [3.148, 3.654, 5.81]]}}, "superlattice_before_relaxing": {"cell_A": [[6.364, 0.0, 0.0], [-3.182, 5.511, 0.0], [0.0, 0.0, 31.226]], "symbols": ["In", "N", "Ga", "N", "Ga", "N", "Ga", "N", "Ga", "N", "In", "N", "Ga", "N", "Ga", "N", "Ga", "N", "Ga", "N", "Ga", "N", "Ga", "N", "Ga", "N", "Ga", "N", "Ga", "N", "Ga", "N", "In", "N", "Ga", "N", "Ga", "N", "In", "N", "Ga", "N", "Ga", "N", "Ga", "N", "Ga", "N", "Al", "N", "Ga", "N", "Ga", "N", "Ga", "N", "Ga", "N", "Al", "N", "Ga", "N", "Ga", "N", "Ga", "N", "Ga", "N", "Al", "N", "Ga", "N", "Ga", "N", "Ga", "N", "Al", "N", "Ga", "N", "Al", "N", "Ga", "N", "Ga", "N", "Al", "N", "Ga", "N", "Ga", "N", "Ga", "N", "Ga", "N"], "positions_A": [[0.0, 1.828, 1.326], [0.0, 1.738, 3.425], [1.599, 0.904, 4.005], [1.693, 0.876, 0.579], [0.0, 1.809, 6.657], [0.0, 1.827, 8.619], [1.611, 0.916, 9.232], [1.597, 0.903, 5.971], [-1.595, 4.608, 1.275], [-1.681, 4.654, 3.225], [0.0, 3.714, 4.041], [0.0, 3.783, 0.592], [-1.615, 4.591, 6.662], [-1.61, 4.591, 8.602], [-0.0, 3.689, 9.224], [0.0, 3.672, 6.148], [3.182, 1.829, 1.317], [3.182, 1.833, 3.306], [4.765, 0.904, 4.005], [4.671, 0.876, 0.579], [3.182, 1.84, 6.606], [3.182, 1.848, 8.557], [4.753, 0.916, 9.232], [4.767, 0.903, 5.971], [1.595, 4.608, 1.275], [1.681, 4.654, 3.225], [3.182, 3.686, 3.942], [3.182, 3.664, 0.644], [1.615, 4.591, 6.662], [1.61, 4.591, 8.602], [3.182, 3.664, 9.265], [3.182, 3.675, 5.924], [0.0, 1.828, 11.906], [0.0, 1.738, 14.004], [1.599, 0.904, 14.584], [1.693, 0.876, 11.159], [-1.595, 4.608, 11.855], [-1.681, 4.654, 13.805], [0.0, 3.714, 14.621], [0.0, 3.783, 11.172], [3.182, 1.829, 11.897], [3.182, 1.833, 13.885], [4.765, 0.904, 14.584], [4.671, 0.876, 11.159], [1.595, 4.608, 11.855], [1.681, 4.654, 13.805], [3.182, 3.686, 14.522], [3.182, 3.664, 11.223], [-0.002, 1.839, 17.147], [-0.004, 1.877, 19.053], [1.586, 0.923, 19.699], [1.555, 0.938, 16.542], [0.0, 1.843, 22.249], [-0.0, 1.839, 24.192], [1.593, 0.923, 24.819], [1.625, 0.94, 21.65], [-1.59, 4.59, 17.148], [-1.56, 4.571, 19.108], [0.001, 3.669, 19.698], [0.002, 3.634, 16.536], [-1.582, 4.59, 22.248], [-1.586, 4.593, 24.198], [0.007, 3.675, 24.821], [0.037, 3.692, 21.595], [3.183, 1.837, 17.139], [3.184, 1.839, 19.082], [4.776, 0.92, 19.709], [4.809, 0.936, 16.533], [3.184, 1.836, 22.254], [3.182, 1.833, 24.151], [4.771, 0.915, 24.81], [4.74, 0.9, 21.67], [1.589, 4.593, 17.15], [1.558, 4.574, 19.103], [3.179, 3.674, 19.72], [3.179, 3.676, 16.511], [1.586, 4.591, 22.241], [1.585, 4.593, 24.14], [3.175, 3.673, 24.797], [3.148, 3.654, 21.68], [-0.002, 1.839, 27.385], [-0.004, 1.877, 29.291], [1.586, 0.923, 29.937], [1.555, 0.938, 26.78], [-1.59, 4.59, 27.386], [-1.56, 4.571, 29.346], [0.001, 3.669, 29.936], [0.002, 3.634, 26.774], [3.183, 1.837, 27.377], [3.184, 1.839, 29.32], [4.776, 0.92, 29.947], [4.809, 0.936, 26.771], [1.589, 4.593, 27.388], [1.558, 4.574, 29.341], [3.179, 3.674, 29.957], [3.179, 3.676, 26.749]]}, "superlattice_after_relaxing": {"cell_A": [[6.364, 0.0, 0.0], [-3.182, 5.511, 0.0], [0.0, 0.0, 31.226]], "symbols": ["In", "N", "Ga", "N", "Ga", "N", "Ga", "N", "Ga", "N", "In", "N", "Ga", "N", "Ga", "N", "Ga", "N", "Ga", "N", "Ga", "N", "Ga", "N", "Ga", "N", "Ga", "N", "Ga", "N", "Ga", "N", "In", "N", "Ga", "N", "Ga", "N", "In", "N", "Ga", "N", "Ga", "N", "Ga", "N", "Ga", "N", "Al", "N", "Ga", "N", "Ga", "N", "Ga", "N", "Ga", "N", "Al", "N", "Ga", "N", "Ga", "N", "Ga", "N", "Ga", "N", "Al", "N", "Ga", "N", "Ga", "N", "Ga", "N", "Al", "N", "Ga", "N", "Al", "N", "Ga", "N", "Ga", "N", "Al", "N", "Ga", "N", "Ga", "N", "Ga", "N", "Ga", "N"], "positions_A": [[-0.0, 1.842, 1.348], [-0.001, 1.742, 3.444], [1.599, 0.906, 4.013], [1.688, 0.88, 0.614], [-0.001, 1.809, 6.657], [-0.0, 1.826, 8.619], [1.612, 0.915, 9.219], [1.596, 0.903, 5.979], [-1.591, 4.609, 1.292], [-1.68, 4.655, 3.243], [-0.001, 3.717, 4.054], [-0.001, 3.786, 0.581], [-1.616, 4.591, 6.661], [-1.611, 4.591, 8.601], [-0.0, 3.69, 9.213], [-0.0, 3.672, 6.159], [3.181, 1.833, 1.337], [3.181, 1.835, 3.324], [4.764, 0.906, 4.013], [4.675, 0.88, 0.616], [3.182, 1.841, 6.605], [3.182, 1.849, 8.555], [4.751, 0.915, 9.219], [4.767, 0.903, 5.978], [1.589, 4.609, 1.292], [1.678, 4.654, 3.243], [3.181, 3.689, 3.949], [3.181, 3.671, 0.68], [1.615, 4.591, 6.661], [1.611, 4.591, 8.601], [3.182, 3.663, 9.257], [3.181, 3.675, 5.93], [-0.0, 1.828, 11.873], [0.0, 1.739, 13.97], [1.595, 0.907, 14.558], [1.695, 0.875, 11.145], [-1.596, 4.61, 11.836], [-1.682, 4.657, 13.785], [-0.0, 3.713, 14.581], [-0.0, 3.786, 11.16], [3.182, 1.828, 11.879], [3.182, 1.832, 13.868], [4.769, 0.907, 14.556], [4.669, 0.876, 11.145], [1.595, 4.609, 11.836], [1.682, 4.656, 13.785], [3.182, 3.687, 14.489], [3.182, 3.663, 11.215], [-0.001, 1.815, 17.17], [-0.003, 1.855, 19.067], [1.59, 0.918, 19.717], [1.56, 0.922, 16.528], [0.001, 1.842, 22.251], [-0.0, 1.84, 24.187], [1.591, 0.923, 24.819], [1.629, 0.939, 21.657], [-1.608, 4.589, 17.19], [-1.57, 4.567, 19.135], [0.003, 3.658, 19.694], [-0.0, 3.631, 16.69], [-1.578, 4.587, 22.25], [-1.584, 4.594, 24.193], [0.007, 3.674, 24.821], [0.039, 3.687, 21.589], [3.183, 1.834, 17.13], [3.185, 1.835, 19.076], [4.774, 0.914, 19.727], [4.804, 0.923, 16.524], [3.185, 1.832, 22.267], [3.182, 1.832, 24.152], [4.773, 0.915, 24.81], [4.738, 0.898, 21.676], [1.608, 4.591, 17.185], [1.57, 4.57, 19.125], [3.179, 3.663, 19.747], [3.183, 3.674, 16.467], [1.584, 4.588, 22.246], [1.583, 4.594, 24.136], [3.175, 3.674, 24.788], [3.149, 3.647, 21.693], [-0.001, 1.844, 27.388], [-0.001, 1.887, 29.293], [1.602, 0.922, 29.914], [1.552, 0.942, 26.771], [-1.592, 4.593, 27.373], [-1.563, 4.574, 29.32], [-0.001, 3.691, 29.923], [0.002, 3.636, 26.767], [3.182, 1.845, 27.358], [3.182, 1.853, 29.289], [4.761, 0.923, 29.917], [4.812, 0.94, 26.765], [1.591, 4.594, 27.379], [1.562, 4.575, 29.323], [3.182, 3.678, 29.949], [3.179, 3.682, 26.73]]}, "run_times": ["r²SCAN+rVV10 relaxation of a strained layer in VASP, 2 runs (32 atoms): 1,285 to 1,691 s each on 16 vCPUs (AMD EPYC, Intel Xeon).", "r²SCAN and HSE06 levels of a strained layer in VASP, 2 runs (32 atoms): 2,444 to 4,458 s each on 16 vCPUs (AMD EPYC).", "r²SCAN levels of a strained layer, without and with spin–orbit coupling, in VASP, 2 runs (32 atoms): 875 to 1,042 s each on 16 vCPUs (AMD EPYC, Intel Xeon).", "r²SCAN relaxation of the superlattice in VASP, 2 runs (96 atoms): 1,565 to 4,153 s each on 60 vCPUs (AMD EPYC)."]}